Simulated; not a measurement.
{"formula": "Ba2UO4", "space_group": "Pbam", "property": "magnetic ground state among collinear orders", "method": {"name": "r²SCAN+U (U = 1 eV on uranium)", "program": "dft", "known_error": "On oxides and halides of Ce and uranium we have tested it on only two measured magnets, which are too few to give its error."}, "notes": ["The moments are spins alone, and a site's is that within a sphere whose radius is about 0.4 of its atom's shortest bond.", "A label such as O2 counts that element's sites, in the structure's order.", "The values with spin–orbit coupling rest on a further run, with no atom moved and the spins started along c. All the others leave it out. A small change in an actinide's spin doesn't show that the coupling matters little.", "The moments on uranium are the spins alone, without the orbital moment, which opposes the spin and is usually as large or larger. The real moments on uranium, and their order, may be quite different, or they may vanish.", "In our tests on UO₂, CeO₂ and CeF₃, the gap in r²SCAN+U was about 1 to 3 eV too narrow (against the measured gaps in Chen and Kaltsoyannis, J. Phys. Chem. C 126, 11426, 2022; Lukens et al., Chemical Science, 2023; and Itoh et al., Journal of Luminescence, 2009).", "With spin–orbit coupling a gap in r²SCAN+U is usually too narrow, so it needn't be nearer the real one than the gap without."], "caution": "Some of these results are doubtful; see the notes after them.", "values": {"magnetic_order": "antiferromagnetic", "kind_of_order_is_decided_in_this_method": false, "net_moment_μB_per_formula_unit": 0.0, "site_moments_μB": {"U": [1.62, -1.62], "O2": [0.04, -0.04]}, "with_spin_orbit": {"sizes_of_spin_moments_μB": {"U": 1.51}}, "without_it_on_the_same_k_points": {"sizes_of_spin_moments_μB": {"U": 1.62}}, "list_of_orders": [{"order": "the ground state's order (spins opposed in none of the U–U pairs at 3.71 Å, half at 6.33 Å and all at 6.46 Å)", "energy_meV_per_magnetic_atom": -0.8}, {"order": "spins opposed in none of the U–U pairs at 3.71 Å, half at 6.33 Å and none at 6.46 Å", "energy_meV_per_magnetic_atom": -0.5}, {"order": "spins opposed in none of the U–U pairs at 3.71 Å, all at 6.33 Å and none at 6.46 Å", "energy_meV_per_magnetic_atom": -0.5}, {"order": "parallel spins", "energy_meV_per_magnetic_atom": 0}, {"order": "spins opposed in all of the U–U pairs at 3.71 Å, none at 6.33 Å and none at 6.46 Å", "energy_meV_per_magnetic_atom": 7.2}]}, "structure": {"cell": {"a": 6.465, "b": 10.878, "c": 3.713}, "sites": [["Ba", "4g", 0.0598, 0.3228, 0], ["U", "2b", 0, 0, 0.5], ["O", "4g", 0.2122, 0.0465, 0], ["O", "4h", 0.1358, 0.817, 0.5]], "relaxed_in": "r²SCAN+U (U = 1 eV on uranium)", "starting_structure": "a calculated one, made by putting other elements into a structure from the Materials Project or the Crystallography Open Database and relaxing it with the learned potential PET-OMat"}, "ground_state": {"method": "r²SCAN+U", "program": "dft", "energy_above_hull_meV_per_atom": 0}, "notes_on_the_results": {"notes": ["By their coarse meshes of k-points, the list's energies can be several meV off.", "The magnetic order is undecided, since the lowest states are too close to rank with confidence. One of them has a net moment of 2.0 μB per formula unit, and the values are for another. Spins are parallel out to 3.71 Å, and opposed in half of the U–U pairs at 6.33 Å and in all at 6.46 Å. The spins form (100) layers 3.2 Å apart, two up and two down.", "This is the lowest state found from ten collinear starts. The list's distances and energies, per U, are from rougher runs with fewer k-points, on the structure relaxed from parallel spins. With the full k-points, and relaxed only where that promised a gain, this state lies 0.8 meV per U below parallel spins. Relaxing this order promised next to no gain, so its structure is the one to which the parallel start relaxed. The gap depends on the order: in r²SCAN+U and on the same k-points, another state, with a net moment of 2.0 μB per formula unit, has a gap that is 0.07 eV narrower. In the rougher runs, an opposed order at −0.5 meV per U has a gap in r²SCAN+U that is 0.13 eV wider than parallel spins'. The list leaves out further states, from +3.3 up.", "The electrons with a U may settle in several states, and this is the lowest that a search found in this cell."]}}